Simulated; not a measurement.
{"formula": "SrIr2Zn2", "space_group": "I4/mmm", "property": "Mössbauer parameters", "of": {"nucleus": "193Ir"}, "method": {"name": "r²SCAN", "program": "dft", "known_error": "These runs use's own PAW data, which differ from the ground state's."}, "notes": ["Spin–orbit coupling is left out, which can move the gradients at and beside Ir. In our tests it moved some heavy elements' by next to nothing, and Bi's in Bi₂Se₃ by over half."], "structure": {"cell": {"a": 4.342, "c": 10.143}, "sites": [["Sr", "2a", 0, 0, 0], ["Ir", "4e", 0, 0, 0.3815], ["Zn", "4d", 0, 0.5, 0.25]], "relaxed_in": "r²SCAN", "starting_structure": "a calculated one from the Open Quantum Materials Database"}, "values": {"sites": {"Ir": {"isomer_shift_mm_per_s": 1.71, "quadrupole_splitting_mm_per_s": 1.59, "Vzz_1e21_V_per_m2": 10.3, "asymmetry": 0, "Vzz_axis": "along c (towards a neighbouring Ir)"}}}, "ground_state": {"method": "r²SCAN", "program": "dft", "energy_above_hull_meV_per_atom": 67, "magnetic_order": "none"}, "notes_on_the_results": {"notes": ["The parameters are for atoms at rest. Velocities are for the γ ray of 73 keV. The splitting has the sign of eQVzz, for the ground level's tabulated quadrupole moment Q of +751 mb (Stone, IAEA, INDC(NDS)-0833, 2021).", "By Löwdin's projections in the DFT code, Ir's d orbitals hold 8.34 electrons, and dxy + dx²−y² − (dxz + dyz)/2 − dz² is +0.37, with z along the axis of Vzz. These counts move charge from anions to cations, so they compare only between sites with like neighbours, and to about 0.03 electron. A positive imbalance makes Vzz more positive, but uneven p orbitals, which aren't counted, often outweigh it.", "The isomer shift is against Ir metal, from the density at the nucleus by a straight line that is fitted to the measured shifts of 7 sites. So few sites make the known error itself unsure, and five of them are complex ions, which we calculated in salts of our own choice."]}, "run_times": {"this_property": ["r²SCAN single point with electric field gradients (5 atoms, 4,096 k-points): 51 s on 4 vCPUs (Intel Xeon).", "r²SCAN single point with electric field gradients on a coarser k-mesh as a check (5 atoms, 2,025 k-points): 14 s on 4 vCPUs (Intel Xeon).", "r²SCAN single point (5 atoms, 972 k-points): 13 s on 4 vCPUs (AMD EPYC).", "Together these used 5.2 vCPU-minutes."]}}